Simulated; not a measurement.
{"formula": "Na5VCl8", "space_group": "Cmmm", "property": "magnetic ground state among collinear orders", "method": {"name": "r²SCAN+U+rVV10 (U = 1 eV on V)", "program": "dft", "known_error": "On oxides and halides with a U in our tests, it told rightly whether a magnet has a net moment or is an antiferromagnet in 158 of 184, missed measured ordered moments by 0.3 μB on average, and gave an order to 10 of 11 that really have none. Its competing phases and elements may have used any of our builds. Put on one zero, their energies agreed within 0.13 meV per atom in nine of ten, but about one magnetic run in fifty ended in another state."}, "notes": ["The moments are spins alone, and a site's is that within a sphere whose radius is about 0.4 of its atom's shortest bond.", "In our tests on five chlorides and bromides, the gap in r²SCAN with a U was up to 1.5 eV too narrow."], "caution": "Some of these results are doubtful; see the notes after them.", "values": {"magnetic_order": "ferromagnetic", "kind_of_order_is_decided_in_this_method": false, "net_moment_μB_per_formula_unit": 2.0, "magnetisation_T": 0.07, "site_moments_μB": {"V": 1.77}, "list_of_orders": [{"order": "spins opposed in all of the V–V pairs at 6.74 Å and all at 7.81 Å", "energy_meV_per_magnetic_atom": -0.3}, {"order": "spins opposed in all of the V–V pairs at 6.74 Å and none at 7.81 Å", "energy_meV_per_magnetic_atom": -0.2}, {"order": "spins opposed in half of the V–V pairs at 6.74 Å and all at 7.81 Å", "energy_meV_per_magnetic_atom": -0.2}, {"order": "spins opposed in half of the V–V pairs at 6.74 Å and none at 7.81 Å", "energy_meV_per_magnetic_atom": -0.1}, {"order": "parallel spins", "energy_meV_per_magnetic_atom": 0}]}, "structure": {"cell": {"a": 7.731, "b": 11.037, "c": 7.814}, "sites": [["Na", "2a", 0, 0, 0], ["Na", "8m", 0.25, 0.25, 0.2447], ["V", "2d", 0, 0, 0.5], ["Cl", "4i", 0, 0.2464, 0], ["Cl", "4j", 0, 0.2225, 0.5], ["Cl", "8o", 0.2195, 0, 0.2856]], "relaxed_in": "r²SCAN+U+rVV10 (U = 1 eV on V)", "starting_structure": "a calculated one, made by putting other elements into a structure from the Materials Project or the Crystallography Open Database and relaxing it with the learned potential PET-OMat"}, "ground_state": {"method": "r²SCAN+U+rVV10", "program": "dft", "energy_above_hull_meV_per_atom": 7}, "notes_on_the_results": {"notes": ["By their coarse meshes of k-points, the list's energies can be several meV off.", "The lowest orders that were compared lie within 1 meV per magnetic atom of each other, so in this method the crystal would order only below about 10 K, if at all, unless other pairs of spins couple more strongly.", "The magnetic order is undecided, since the lowest states are too close to rank with confidence. One of them has opposed spins and no net moment, and the values are for another.", "No state is clearly lower than this one, of those found from seven collinear starts. The list's distances and energies, per V, are from rougher runs with fewer k-points, on the structure relaxed from parallel spins. With the full k-points, and relaxed only where that promised a gain, the best other state lies 0.3 meV per V lower. That is so slight that parallel spins are shown by convention. The gap depends on the order: in r²SCAN+U+rVV10 and on the same k-points, another state, with opposed spins and no net moment, has a gap that is 0.11 eV wider. The list leaves out further states, from 0.0 up.", "The electrons with a U may settle in several states, and this is the lowest that a search found in this cell."]}}